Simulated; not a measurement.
{"material": "amorphous Si₀.₈Zr₀.₂O₂ on monolayer WS₂", "family": "amorphous insulators on monolayer channels", "design": {"channel": "WS2", "host": "Si", "guest": "Zr", "share": 0.2, "nitrogen": 0}, "what": "one periodic stack of amorphous Si₀.₈Zr₀.₂O₂ and monolayer WS₂, with two interfaces", "formula": "W12Zr8H8O84S24Si32", "method": "A stack is periodic, with one perfect trigonal prismatic sheet of 12 formula units between the two faces of a film of the insulator. The film was melted and quenched alone by the learned potential PET-MAD, with every mass set to 25 u, and four hydrogens on each face, which extra anions balance (two H₂O in an oxide). Restraints kept it within 21 Å, the anions apart, and each hydrogen on an anion near its face. That potential, with D3's dispersion, laid the sheet on the film and set the stack's height. Then r²SCAN+rVV10 relaxed its atoms for up to about eight steps at Γ, and r²SCAN at one other k-point lined up the sheet and the film's middle by the potentials at their atoms. The insulator's edges are medians over 6 cells of the glass alone, which PET-MAD quenched and r²SCAN relaxed. They are from PBE0 with 1/ε∞ of exact exchange, in one snapshot of PET-MAD's zero-point and 300 K vibrations. The sheet is cut from the 2H crystal, as r²SCAN+rVV10 relaxes that. Its edges are the free sheet's in HSE06, each moved as spin–orbit coupling moves r²SCAN's. The code is our DFT code, but for the crystal, the spin–orbit shifts and the glass's ε∞, which are VASP's.", "check_against_measurements": {"summary": "This method failed its check, against 20 barriers for holes by photoemission on MoS₂ and WS₂ of one or more layers. A change of insulator was 1.31 eV off (root mean square), where 0.5 was allowed and predicting no change gives 1.28. The values were 1.0 eV off, and the worst, one each of TiO₂ and ZnO, 2.5 eV. Three changes of channel on silica were 0.95 eV off, against 0.57. Six conduction edges by internal photoemission were from 0.4 eV too low to 1.4 eV too high. These figures are from before hydrogen was tethered to the anions in the melt. The channel's gap, which the barrier for electrons subtracts, is unchecked, as are the density, the permittivity and the bonds.", "properties": {}}, "caveats": ["The barriers rest on the dipoles of the film's faces, which the potential and the assumed amount of hydrogen set, and the standard errors leave that out. The potential feels no long-range field, and nothing keeps a film unpolarised. So a stack's barriers are for the film's middle, between faces whose own can differ by 2 eV. An insulator that is grown on a sheet may meet it quite differently, and its screening of the sheet's gap isn't included.", "A stack has a gap if r²SCAN gives it over 0.3 eV at its one k-point. The others are averaged in, and the mean is unsound if they are the majority.", "By our own rule, a cell is partly crystallised if its cations' strongest Bragg peak is over half a perfect crystal's. Glassy ones have 0.15 to 0.4 of it, and some lie between.", "The hybrid's gaps of these glasses can miss those of real films by about 2 eV either way. Silica's is 9.9 eV against a measured 8.9 (Afanas'ev and Stesmans, 2000).", "The quick quench leaves defects in some films, such as molecules of water, or silicon with under four anions."], "against_photoemission": "This very pair wasn't compared. In the check's SiO₂ on monolayer WS₂, the barrier for holes is 0.97 eV above one group's measured value. In the check's SiO₂ on multilayer WS₂, the insulator's conduction edge over the channel's valence edge is 0.59 eV above one group's measured value, and the barrier for holes is 0.85 eV above one group's measured value. This design may miss by another amount.", "this_stack": {"electron_barrier_ev": 1.69, "hole_barrier_ev": 5.202, "r2scan_gap_at_one_k_point_ev": 2.21}, "mean_of_all_stacks": {"electron_barrier_ev": 2.551, "hole_barrier_ev": 4.341, "percent_with_a_gap": 100.0}, "partly_crystallised": false, "strongest_bragg_peak_of_the_cations": 0.21, "closest_pair_across_without_hydrogen": {"atoms": "S–O", "angstrom": 3.0}, "hydrogens_on_no_anion": 0, "quench_ps": 13.8, "structure_from_learned_potential": {"lattice_angstrom": [[10.97, 0.0, 0.0], [-5.485, 9.5, 0.0], [0.0, 0.0, 26.121]], "sites_fractional": [["W", 0.1671, 0.6605, 0.0628], ["S", 0.8332, 0.3261, 0.0036], ["S", 0.8349, 0.3285, 0.1229], ["W", 0.3344, 0.9945, 0.063], ["S", 0.0006, 0.66, 0.0028], ["S", 0.9996, 0.6603, 0.1219], ["W", 0.1678, 0.1607, 0.0631], ["S", 0.8343, 0.8275, 0.0031], ["S", 0.8352, 0.8276, 0.1227], ["W", 0.3334, 0.4931, 0.0636], ["S", 0.0013, 0.1612, 0.0032], ["S", 0.0013, 0.1617, 0.1228], ["W", 0.5014, 0.8287, 0.0635], ["S", 0.1684, 0.4942, 0.0034], ["S", 0.1663, 0.4945, 0.1226], ["W", 0.5005, 0.3271, 0.0633], ["S", 0.1679, 0.9943, 0.003], ["S", 0.1672, 0.9932, 0.1227], ["W", 0.6689, 0.6604, 0.0631], ["S", 0.3344, 0.3282, 0.0034], ["S", 0.3338, 0.3275, 0.1233], ["W", 0.8346, 0.9943, 0.0631], ["S", 0.5011, 0.6612, 0.005], ["S", 0.5019, 0.6612, 0.1225], ["W", 0.6672, 0.1607, 0.0635], ["S", 0.3348, 0.8274, 0.0032], ["S", 0.3336, 0.8272, 0.1223], ["W", 0.8335, 0.4934, 0.0626], ["S", 0.5017, 0.1612, 0.0034], ["S", 0.5005, 0.1605, 0.1233], ["W", 0.001, 0.8273, 0.0626], ["S", 0.667, 0.4932, 0.0032], ["S", 0.6682, 0.4941, 0.1229], ["W", 0.0008, 0.3274, 0.0629], ["S", 0.6677, 0.9947, 0.0036], ["S", 0.6679, 0.9945, 0.1232], ["Zr", 0.3108, 0.7114, 0.6731], ["Zr", 0.7462, 0.8277, 0.4554], ["O", 0.1659, 0.8094, 0.5576], ["Si", 0.0817, 0.447, 0.6187], ["O", 0.8486, 0.5164, 0.8309], ["O", 0.4741, 0.9408, 0.3438], ["O", 0.9735, 0.7169, 0.3824], ["Zr", 0.3555, 0.0991, 0.4409], ["O", 0.9905, 0.3814, 0.5688], ["Si", 0.6158, 0.4844, 0.5791], ["O", 0.5057, 0.8767, 0.6721], ["Si", 0.2628, 0.9319, 0.5991], ["O", 0.1665, 0.3609, 0.8842], ["Si", 0.8324, 0.0036, 0.601], ["O", 0.898, 0.4147, 0.7187], ["Si", 0.1464, 0.1429, 0.6169], ["O", 0.5938, 0.7473, 0.5044], ["O", 0.5833, 0.3571, 0.7963], ["O", 0.8022, 0.0246, 0.8162], ["O", 0.4537, 0.4018, 0.7184], ["O", 0.2215, 0.1936, 0.3224], ["O", 0.3067, 0.6128, 0.4001], ["O", 0.7817, 0.7977, 0.377], ["Si", 0.773, 0.7406, 0.6319], ["Si", 0.5753, 0.9689, 0.3918], ["O", 0.4262, 0.5975, 0.8925], ["O", 0.5547, 0.0633, 0.4361], ["O", 0.0658, 0.3393, 0.6632], ["O", 0.9636, 0.1728, 0.7448], ["O", 0.5653, 0.8296, 0.4163], ["O", 0.5407, 0.1644, 0.2824], ["Si", 0.0269, 0.5726, 0.7109], ["O", 0.2552, 0.5338, 0.6021], ["O", 0.7033, 0.3214, 0.8826], ["O", 0.7299, 0.3399, 0.3524], ["Zr", 0.6228, 0.1739, 0.5803], ["O", 0.1893, 0.0237, 0.396], ["O", 0.6577, 0.5374, 0.5207], ["Si", 0.9019, 0.7815, 0.344], ["Si", 0.1786, 0.0316, 0.335], ["O", 0.247, 0.672, 0.3061], ["O", 0.9976, 0.1146, 0.5912], ["O", 0.7557, 0.0625, 0.563], ["O", 0.6321, 0.7281, 0.6559], ["Si", 0.8701, 0.3944, 0.8609], ["Si", 0.6403, 0.8632, 0.6848], ["O", 0.0559, 0.6588, 0.4725], ["Si", 0.3329, 0.4528, 0.5746], ["O", 0.7288, 0.2533, 0.5121], ["Si", 0.8814, 0.1447, 0.4074], ["O", 0.1813, 0.6274, 0.7334], ["O", 0.7166, 0.5831, 0.7379], ["O", 0.7908, 0.5111, 0.4416], ["O", 0.2711, 0.3336, 0.4141], ["O", 0.4913, 0.5189, 0.5923], ["O", 0.5477, 0.3161, 0.4594], ["Zr", 0.9011, 0.2278, 0.5169], ["O", 0.1438, 0.7096, 0.2199], ["O", 0.5457, 0.4077, 0.3155], ["O", 0.2749, 0.9853, 0.3041], ["O", 0.204, 0.4205, 0.3295], ["O", 0.2147, 0.3643, 0.7487], ["O", 0.4423, 0.5336, 0.8], ["O", 0.8852, 0.5015, 0.2463], ["O", 0.7817, 0.9966, 0.6594], ["O", 0.335, 0.4544, 0.5092], ["Zr", 0.6965, 0.2745, 0.4256], ["Si", 0.5982, 0.4173, 0.7384], ["O", 0.8962, 0.2933, 0.8227], ["O", 0.2848, 0.9108, 0.4684], ["O", 0.1912, 0.0302, 0.6035], ["Si", 0.6788, 0.4308, 0.8461], ["O", 0.7389, 0.0751, 0.3727], ["Zr", 0.4145, 0.6578, 0.4655], ["Si", 0.305, 0.5887, 0.3396], ["Si", 0.7499, 0.2763, 0.701], ["O", 0.6138, 0.5191, 0.8723], ["Si", 0.5731, 0.2793, 0.3279], ["Si", 0.2377, 0.2986, 0.4753], ["O", 0.7232, 0.1603, 0.7452], ["O", 0.0173, 0.9242, 0.3176], ["O", 0.2582, 0.8559, 0.6516], ["O", 0.4248, 0.0234, 0.5778], ["Si", 0.283, 0.7286, 0.2471], ["Si", 0.6359, 0.4845, 0.4636], ["O", 0.0838, 0.2625, 0.4892], ["O", 0.9906, 0.4527, 0.9035], ["O", 0.7932, 0.6634, 0.3043], ["O", 0.4645, 0.6331, 0.3193], ["Si", 0.1804, 0.2841, 0.3602], ["O", 0.3449, 0.6407, 0.217], ["Zr", 0.6102, 0.5962, 0.3438], ["O", 0.8494, 0.0416, 0.4573], ["O", 0.7488, 0.59, 0.6139], ["O", 0.8888, 0.8014, 0.677], ["Si", 0.5371, 0.6034, 0.85], ["O", 0.2971, 0.6996, 0.5077], ["O", 0.8176, 0.8531, 0.585], ["Si", 0.7527, 0.8683, 0.7947], ["O", 0.2797, 0.1847, 0.4911], ["Si", 0.9368, 0.6722, 0.442], ["O", 0.5763, 0.3254, 0.5862], ["O", 0.6302, 0.3201, 0.702], ["O", 0.7436, 0.2257, 0.643], ["O", 0.8889, 0.282, 0.4353], ["O", 0.4742, 0.1901, 0.3756], ["O", 0.1397, 0.1566, 0.6785], ["O", 0.0677, 0.5726, 0.6472], ["O", 0.8758, 0.834, 0.7773], ["Si", 0.379, 0.484, 0.7428], ["Si", 0.0972, 0.2585, 0.7091], ["Si", 0.2003, 0.7718, 0.502], ["O", 0.4056, 0.8955, 0.2476], ["O", 0.2515, 0.2923, 0.5907], ["O", 0.9875, 0.685, 0.7324], ["Si", 0.844, 0.1645, 0.7827], ["O", 0.5834, 0.5693, 0.4261], ["Si", 0.4266, 0.9998, 0.2945], ["O", 0.0151, 0.1808, 0.3738], ["O", 0.3963, 0.6048, 0.7055], ["O", 0.6597, 0.7625, 0.8397], ["O", 0.6584, 0.8507, 0.7451], ["Si", 0.8676, 0.7268, 0.7327], ["O", 0.8881, 0.7705, 0.4703], ["H", 0.8773, 0.4259, 0.2674], ["H", 0.0517, 0.6298, 0.2303], ["H", 0.4198, 0.6365, 0.2346], ["H", 0.8475, 0.5483, 0.2674], ["H", 0.0593, 0.4192, 0.8988], ["H", 0.1573, 0.3403, 0.848], ["H", 0.2603, 0.443, 0.8881], ["H", 0.461, 0.6289, 0.927]]}, "structure_after_r2scan": {"lattice_angstrom": [[10.97, 0.0, 0.0], [-5.485, 9.5, 0.0], [0.0, 0.0, 26.121]], "sites_fractional": [["W", 0.1598, 0.651, 0.0633], ["S", 0.8258, 0.3163, 0.0034], ["S", 0.827, 0.3182, 0.1235], ["W", 0.3267, 0.9848, 0.0633], ["S", 0.9935, 0.6511, 0.0029], ["S", 0.9921, 0.6503, 0.1228], ["W", 0.1602, 0.1512, 0.0635], ["S", 0.8271, 0.8181, 0.0032], ["S", 0.8279, 0.8182, 0.1236], ["W", 0.3259, 0.4836, 0.0642], ["S", 0.9933, 0.1508, 0.0033], ["S", 0.9934, 0.1513, 0.1235], ["W", 0.4938, 0.8193, 0.0639], ["S", 0.161, 0.4845, 0.0036], ["S", 0.1583, 0.4837, 0.1235], ["W", 0.4935, 0.318, 0.0636], ["S", 0.1604, 0.985, 0.0032], ["S", 0.1599, 0.9842, 0.1235], ["W", 0.6622, 0.6512, 0.0636], ["S", 0.3269, 0.3183, 0.0036], ["S", 0.3265, 0.3172, 0.124], ["W", 0.8267, 0.9844, 0.0635], ["S", 0.4941, 0.6517, 0.0052], ["S", 0.4955, 0.6516, 0.1233], ["W", 0.6599, 0.1511, 0.0637], ["S", 0.327, 0.818, 0.0033], ["S", 0.3262, 0.8183, 0.1231], ["W", 0.8265, 0.4839, 0.063], ["S", 0.4937, 0.1516, 0.0034], ["S", 0.4931, 0.1511, 0.1237], ["W", 0.9937, 0.8179, 0.0632], ["S", 0.6598, 0.484, 0.0032], ["S", 0.6611, 0.4842, 0.1237], ["W", 0.9931, 0.3176, 0.0632], ["S", 0.6601, 0.9848, 0.0035], ["S", 0.6606, 0.985, 0.124], ["Zr", 0.3148, 0.7146, 0.6736], ["Zr", 0.7491, 0.83, 0.458], ["O", 0.1667, 0.8241, 0.5494], ["Si", 0.0858, 0.4482, 0.6183], ["O", 0.849, 0.5169, 0.8285], ["O", 0.4782, 0.9442, 0.3454], ["O", 0.9702, 0.7186, 0.3803], ["Zr", 0.3602, 0.0989, 0.4418], ["O", 0.9938, 0.3808, 0.5686], ["Si", 0.6205, 0.488, 0.5799], ["O", 0.507, 0.8833, 0.6756], ["Si", 0.2655, 0.9354, 0.5934], ["O", 0.163, 0.3585, 0.8812], ["Si", 0.8346, 0.0065, 0.6005], ["O", 0.9014, 0.4146, 0.7181], ["Si", 0.1492, 0.1442, 0.6171], ["O", 0.5946, 0.7496, 0.5061], ["O", 0.5835, 0.3559, 0.795], ["O", 0.8032, 0.0258, 0.8156], ["O", 0.4533, 0.4002, 0.7171], ["O", 0.2303, 0.1985, 0.3237], ["O", 0.3046, 0.6142, 0.402], ["O", 0.7832, 0.8027, 0.3793], ["Si", 0.7723, 0.7445, 0.6323], ["Si", 0.5824, 0.9709, 0.3921], ["O", 0.4235, 0.5935, 0.8913], ["O", 0.5693, 0.0696, 0.4367], ["O", 0.0705, 0.3409, 0.6628], ["O", 0.9631, 0.1722, 0.7437], ["O", 0.5676, 0.8306, 0.4181], ["O", 0.5396, 0.1656, 0.2841], ["Si", 0.0274, 0.5735, 0.7098], ["O", 0.2585, 0.5346, 0.6014], ["O", 0.7053, 0.3221, 0.8807], ["O", 0.7347, 0.3394, 0.3529], ["Zr", 0.6273, 0.1776, 0.579], ["O", 0.1925, 0.028, 0.3979], ["O", 0.6652, 0.5433, 0.5218], ["Si", 0.9011, 0.7897, 0.3437], ["Si", 0.1824, 0.0353, 0.3365], ["O", 0.2441, 0.6748, 0.3086], ["O", 0.0005, 0.1157, 0.5912], ["O", 0.7593, 0.065, 0.5615], ["O", 0.6295, 0.7339, 0.6537], ["Si", 0.872, 0.3967, 0.8597], ["Si", 0.6424, 0.8682, 0.6851], ["O", 0.0601, 0.6604, 0.4679], ["Si", 0.3364, 0.4536, 0.5748], ["O", 0.7367, 0.2617, 0.5122], ["Si", 0.8856, 0.1439, 0.4069], ["O", 0.1825, 0.6334, 0.7327], ["O", 0.7143, 0.5848, 0.7373], ["O", 0.792, 0.5153, 0.4413], ["O", 0.2797, 0.3376, 0.4149], ["O", 0.4942, 0.5197, 0.5929], ["O", 0.5512, 0.3199, 0.4616], ["Zr", 0.9058, 0.2302, 0.5158], ["O", 0.1383, 0.7168, 0.2248], ["O", 0.5514, 0.4124, 0.3194], ["O", 0.2763, 0.9845, 0.3068], ["O", 0.2068, 0.4235, 0.3312], ["O", 0.2158, 0.3647, 0.7488], ["O", 0.4466, 0.5373, 0.7982], ["O", 0.8857, 0.5109, 0.255], ["O", 0.7821, 0.0007, 0.6584], ["O", 0.341, 0.4548, 0.5095], ["Zr", 0.701, 0.2802, 0.4267], ["Si", 0.5985, 0.4176, 0.7378], ["O", 0.8973, 0.2954, 0.8209], ["O", 0.2998, 0.9045, 0.4615], ["O", 0.1958, 0.0331, 0.6038], ["Si", 0.6798, 0.4308, 0.8448], ["O", 0.7458, 0.0679, 0.3714], ["Zr", 0.4161, 0.6598, 0.4661], ["Si", 0.3044, 0.5924, 0.3409], ["Si", 0.7521, 0.2777, 0.7003], ["O", 0.6157, 0.5201, 0.8703], ["Si", 0.5772, 0.2816, 0.3292], ["Si", 0.2433, 0.2996, 0.4758], ["O", 0.7236, 0.1598, 0.7439], ["O", 0.0199, 0.9334, 0.3191], ["O", 0.2609, 0.849, 0.6429], ["O", 0.4275, 0.0293, 0.5722], ["Si", 0.2778, 0.7296, 0.2488], ["Si", 0.6382, 0.4883, 0.4648], ["O", 0.0898, 0.2666, 0.489], ["O", 0.9939, 0.457, 0.9013], ["O", 0.7897, 0.6776, 0.3031], ["O", 0.4652, 0.6401, 0.3223], ["Si", 0.1874, 0.288, 0.3611], ["O", 0.3311, 0.6349, 0.2191], ["Zr", 0.6105, 0.6023, 0.3447], ["O", 0.8544, 0.0441, 0.458], ["O", 0.7513, 0.5941, 0.6154], ["O", 0.8846, 0.8071, 0.6784], ["Si", 0.537, 0.6034, 0.8498], ["O", 0.2937, 0.694, 0.5096], ["O", 0.8197, 0.8557, 0.5847], ["Si", 0.7544, 0.8689, 0.7954], ["O", 0.2825, 0.1832, 0.4916], ["Si", 0.9385, 0.6756, 0.4401], ["O", 0.5811, 0.3288, 0.586], ["O", 0.6349, 0.3248, 0.7005], ["O", 0.7463, 0.2278, 0.642], ["O", 0.8906, 0.281, 0.4343], ["O", 0.4809, 0.1941, 0.378], ["O", 0.1413, 0.1567, 0.6786], ["O", 0.0685, 0.5717, 0.6466], ["O", 0.8775, 0.833, 0.7789], ["Si", 0.3802, 0.4835, 0.742], ["Si", 0.0988, 0.2589, 0.7092], ["Si", 0.2048, 0.7722, 0.4974], ["O", 0.4063, 0.8944, 0.2495], ["O", 0.2542, 0.293, 0.5905], ["O", 0.9851, 0.6851, 0.7293], ["Si", 0.8445, 0.1652, 0.7821], ["O", 0.5859, 0.5745, 0.4282], ["Si", 0.4279, 0.9999, 0.2958], ["O", 0.0234, 0.1824, 0.3755], ["O", 0.3946, 0.6011, 0.7033], ["O", 0.6582, 0.7637, 0.8396], ["O", 0.664, 0.8504, 0.7445], ["Si", 0.866, 0.7278, 0.7331], ["O", 0.8931, 0.774, 0.4704], ["H", 0.8836, 0.456, 0.2843], ["H", 0.0458, 0.6371, 0.235], ["H", 0.4305, 0.6687, 0.2177], ["H", 0.8422, 0.5641, 0.2672], ["H", 0.0615, 0.4217, 0.8969], ["H", 0.1557, 0.343, 0.8448], ["H", 0.2573, 0.4387, 0.8865], ["H", 0.4539, 0.6234, 0.9264]]}, "definitions": "The barrier for holes is the channel's valence edge less the insulator's, and that for electrons is the insulator's conduction edge less the channel's. By our own rule, the glass's valence edge passes over one filled level for every 20 anions, which in oxides usually puts it 0.2 to 0.7 eV under the highest, and with nitrogen can put it further. Its conduction edge passes over up to as many empty levels that are spread over fewer than ten atoms.", "run_times": ["r²SCAN and HSE06 on the channel in our DFT code, 2 runs (3 to 12 atoms): 22 to 28 s each on 16 vCPUs (AMD EPYC, Intel Xeon).", "melt, quench and vibrations of the glass with PET-MAD, 6 runs (105 atoms): 2,096 to 2,919 s each on 4 vCPUs (AMD EPYC).", "r²SCAN relaxation of the glass in our DFT code, 6 runs (105 atoms): 147 to 298 s each on 16 vCPUs (AMD EPYC, Intel Xeon).", "levels of the glass in our DFT code, once with HSE06 and twice with dielectric-dependent PBE0, 6 runs (105 atoms): 172 to 448 s each on 16 vCPUs (AMD EPYC, Intel Xeon).", "melt and quench of the film with PET-MAD, 16 runs (132 atoms): 1,744 to 2,681 s each on 4 vCPUs (AMD EPYC).", "relaxation of the sheet on the film with PET-MAD and D3, 16 runs (168 atoms): 298 to 774 s each on 4 vCPUs (AMD EPYC, Intel Xeon).", "r²SCAN+rVV10 relaxation of the stack in our DFT code, 16 runs (168 atoms): 59 to 331 s each on 16 vCPUs (AMD EPYC, Intel Xeon)."]}